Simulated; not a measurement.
{"series": "Capture at the (0/-1) level of N on a group-IV site, in several hosts", "what_changes": "the host", "about": "These values are gathered from the members' own records, and the series may have further members that aren't given here. A pair of members is compared in the methods that have both. The methods disagree on it if two put it in opposite orders, each by more than any stated margin, and it's otherwise too close to tell if one is within that margin. Signs are counted likewise. A percentage is null where the mean size is within the margin. Agreement between methods doesn't show that they're right.", "quantities": [{"quantity": "the level above the valence band, in eV", "methods_and_checks": ["DFT, in supercells of 120 to 224 sites, with the screened hybrid HSE06, r²SCAN with 1/ε∞ of exact exchange (DD-r²SCAN), the middle-range hybrid HISS and plain r²SCAN. Each has its own band edges and its own curves, along the line between the two charges' minima. A small v is a vacancy. HSE06's levels passed their lab check, missing 55 measured ones, mostly in Si, Ge and GaN, by 0.13 eV on average (10% of the gap), while HISS's and r²SCAN's failed it. HSE06's differences within a host missed by 0.14 eV, nearly their own mean size, its only three in oxides were about 0.4 eV too shallow, and no gate oxide or silicon nitride was checked."], "members": [{"member": "N_Ge in germanium", "note": "Its own record has further notes.", "HISS": 0.57}, {"member": "N_Si in SiGe, ordered as zinc blende (the real alloy is random)", "note": "Its own record has further notes. The search for starts, in HSE06 or r²SCAN, met a state well under its own lowest N_Si(-1), at this charge or another, in which the host had rearranged further or another defect had formed. That state wasn't taken as a start.", "HSE06": 0.87, "DD-r²SCAN": 0.81, "HISS": 1.16, "r²SCAN": 0.59}, {"member": "N_Si in silicon", "HSE06": 0.93, "DD-r²SCAN": 0.93, "HISS": 1.23, "r²SCAN": 0.69}, {"member": "N_C in diamond", "HSE06": 4.59, "DD-r²SCAN": 4.81, "HISS": 5.1, "r²SCAN": 4.04}]}, {"quantity": "the mean of the two charges' relaxation energies, in eV", "methods_and_checks": ["DFT, in supercells of 120 to 224 sites, with the screened hybrid HSE06, r²SCAN with 1/ε∞ of exact exchange (DD-r²SCAN), the middle-range hybrid HISS and plain r²SCAN. Each has its own band edges and its own curves, along the line between the two charges' minima. A small v is a vacancy. These missed their lab check: 20 in HSE06, mostly in GaN, were too large by 0.17 eV on average (53% of their mean), as an offset and not a factor, though changes within a host were good to 28%."], "members": [{"member": "N_Ge in germanium", "note": "Its own record has further notes. HSE06's, DD-r²SCAN's and r²SCAN's rest on an extended curve."}, {"member": "N_Si in SiGe, ordered as zinc blende (the real alloy is random)", "note": "Its own record has further notes.", "HSE06": 0.04, "DD-r²SCAN": 0.04, "HISS": 0.04, "r²SCAN": 0.03}, {"member": "N_Si in silicon", "HISS": 0.24}, {"member": "N_C in diamond", "HSE06": 0.32, "DD-r²SCAN": 0.32}]}, {"quantity": "the classical barrier to capturing an electron, in eV, where the level is in the gap and the curves give one under 2.5", "methods_and_checks": ["DFT, in supercells of 120 to 224 sites, with the screened hybrid HSE06, r²SCAN with 1/ε∞ of exact exchange (DD-r²SCAN), the middle-range hybrid HISS and plain r²SCAN. Each has its own band edges and its own curves, along the line between the two charges' minima. A small v is a vacancy. These missed their lab check: half of 16 in HSE06 were 0.12 to 2.3 eV where the measured activation energy is under 0.09, so a high one doesn't show that the real capture is slow."], "members": [{"member": "N_Ge in germanium", "note": "Its own record has further notes. HSE06's is not found, as the level stops moving. HISS's rests on an extended curve.", "HISS": 0.03}, {"member": "N_Si in SiGe, ordered as zinc blende (the real alloy is random)", "note": "Its own record has further notes."}, {"member": "N_Si in silicon", "HSE06": 0.0, "DD-r²SCAN": 0.01, "HISS": 0.0, "r²SCAN": 0.01}, {"member": "N_C in diamond", "note": "DD-r²SCAN's and HISS's rest on an extended curve.", "r²SCAN": 0.0}]}, {"quantity": "the classical barrier to capturing a hole, in eV, where the level is in the gap and the curves give one under 2.5", "methods_and_checks": ["DFT, in supercells of 120 to 224 sites, with the screened hybrid HSE06, r²SCAN with 1/ε∞ of exact exchange (DD-r²SCAN), the middle-range hybrid HISS and plain r²SCAN. Each has its own band edges and its own curves, along the line between the two charges' minima. A small v is a vacancy. These missed their lab check: half of 16 in HSE06 were 0.12 to 2.3 eV where the measured activation energy is under 0.09, so a high one doesn't show that the real capture is slow."], "members": [{"member": "N_Ge in germanium", "note": "Its own record has further notes. HSE06's, DD-r²SCAN's and HISS's rest on an extended curve.", "HSE06": 0.0, "DD-r²SCAN": 0.0, "HISS": 0.02, "r²SCAN": 0.01}, {"member": "N_Si in SiGe, ordered as zinc blende (the real alloy is random)", "note": "Its own record has further notes. HSE06's is over 2.5. r²SCAN's rests on an extended curve."}, {"member": "N_Si in silicon", "note": "HSE06's, DD-r²SCAN's, HISS's and r²SCAN's rest on an extended curve."}, {"member": "N_C in diamond", "note": "HSE06's is over 2.5."}]}]}